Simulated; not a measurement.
{"formula": "WO(P2O7)", "space_group": "Pnma", "property": "Seebeck coefficient against doping and temperature", "of": {"carriers": "holes"}, "method": {"name": "Boltzmann equation at a constant relaxation time, on r²SCAN's bands with spin–orbit coupling and without rVV10", "program": "The DFT code and BoltzTraP2 26.3.1", "known_error": "In our only tests with gaps over 1 eV in r²SCAN, on three oxides and TiCoSb, whose gaps reach 2.2 eV, it fell short of all 14 measured coefficients, typically by a third. Our checks add no k-points between the lines that a note describes, so a value can occasionally be off by several times what they show, above all where many bands cross near an edge, as in a supercell."}, "notes": ["Each mass is that of one parabolic band with as many holes and the same conductivity or Seebeck coefficient.", "The values without an axis are for grains of all orientations side by side.", "While one sign of carrier conducts, the coefficient depends on how the relaxation time changes with energy, and not on its length. The second set of values has scattering in proportion to the density of states, which in doped crystals missed measurements by more, nearly always falling short, and sometimes had the wrong sign.", "Doping only moves the Fermi level in the static crystal's bands, which is crude at 10²¹ per cm³. Phonon drag and polarons are left out, and whether the crystal can be so doped or so heated isn't calculated.", "The remaining notes are on the crystal's structure and ground state.", "A real form can lie above another if it is made at high pressure or temperature. DFT can also misrank two forms, as r²SCAN puts rutile above anatase, and hcp Co above bcc.", "The gap in r²SCAN+rVV10 is typically 20 to 30% too narrow, by our tests."], "caution": "Some of these results are doubtful; see the notes after them.", "values": {"net_doping_per_cm3": [1e+18, 1e+19, 1e+20, 1e+21], "seebeck_coefficient_microvolt_per_K": {"300 K": [699, 500, 304, 119], "600 K": [763, 565, 367, 170], "900 K": [796, 598, 399, 201]}, "seebeck_coefficient_with_scattering_by_density_of_states_microvolt_per_K": {"300 K": [648, 450, 254, 85], "600 K": [736, 537, 340, 150], "900 K": [778, 579, 381, 186]}, "seebeck_coefficient_by_axis_microvolt_per_K": {"a": {"300 K": [660, 462, 264, null], "600 K": [null, null, null, null], "900 K": [null, null, null, null]}, "b": {"300 K": [723, 525, 328, 142], "600 K": [776, 578, 379, 179], "900 K": [800, 602, 403, 202]}, "c": {"300 K": [693, 495, 299, 118], "600 K": [777, 578, 381, 190], "900 K": [816, 617, 419, 223]}}, "conductivity_over_relaxation_time_1e18_per_ohm_m_s": {"300 K": [0.0033, 0.033, 0.32, 2.5], "600 K": [0.0021, 0.021, 0.2, 1.8], "900 K": [0.0015, 0.015, 0.15, 1.3]}, "conductivity_over_relaxation_time_by_axis_1e18_per_ohm_m_s": {"a": {"300 K": [0.003, 0.03, 0.28, null], "600 K": [null, null, null, null], "900 K": [null, null, null, null]}, "b": {"300 K": [0.0052, 0.052, 0.51, 4.6], "600 K": [0.0038, 0.038, 0.37, 3.4], "900 K": [0.0028, 0.028, 0.28, 2.6]}, "c": {"300 K": [0.0018, 0.018, 0.18, 1.3], "600 K": [0.0012, 0.012, 0.12, 1.0], "900 K": [0.00092, 0.0092, 0.091, 0.85]}}, "fermi_level_below_the_valence_band_top_eV": {"300 K": [-0.15, -0.09, -0.03, 0.04], "600 K": [-0.37, -0.25, -0.13, 0.0], "900 K": [-0.6, -0.42, -0.24, -0.05]}, "conductivity_mass_in_electron_masses": {"300 K": [8.5, 8.5, 8.7, 11], "600 K": [14, 14, 14, 16], "900 K": [19, 19, 19, 21]}, "seebeck_mass_in_electron_masses": {"300 K": [4.9, 4.9, 4.9, 4.5], "600 K": [4.0, 4.0, 4.0, 3.7], "900 K": [3.5, 3.5, 3.5, 3.2]}, "highest_power_factor_over_relaxation_time_1e10_W_per_m_K2_s": {"300 K": 4.3, "600 K": 5.2, "900 K": 5.4}, "doping_at_that_power_factor_per_cm3": {"300 K": 4e+20, "600 K": 8e+20, "900 K": 1e+21}, "seebeck_coefficient_at_that_power_factor_microvolt_per_K": {"300 K": 181, "600 K": 193, "900 K": 201}, "gap_of_these_bands_eV": 2.52}, "structure": {"cell": {"a": 16.354, "b": 5.164, "c": 6.64}, "sites": [["W", "4c", 0.1254, 0.25, 0.1158], ["P", "4c", 0.3333, 0.25, 0.2854], ["P", "4c", 0.4254, 0.25, 0.9001], ["O", "4c", 0.0131, 0.25, 0.6371], ["O", "4c", 0.0243, 0.25, 0.0697], ["O", "4c", 0.2546, 0.25, 0.173], ["O", "4c", 0.4065, 0.25, 0.134], ["O", "8d", 0.1248, 0.5143, 0.318], ["O", "8d", 0.1556, 0.5104, 0.9171]], "relaxed_in": "r²SCAN+rVV10", "starting_structure": "a calculated one from the Materials Project"}, "ground_state": {"method": "r²SCAN+rVV10", "program": "dft", "energy_above_hull_meV_per_atom": 14, "magnetic_order": "none"}, "notes_on_the_results": {"notes": ["The holes are so heavy that they may hop rather than move in bands, which the calculation assumes.", "The bands have a gap of 2.52 eV, against a gap of 2.53 eV without spin–orbit coupling.", "The sums count the calculated bands' states within 1.2 eV of the band edges, with BoltzTraP2's limit on the Fermi function's argument (fd._FD_XMAX) set to 60. For the second set, our script finds the mean squared velocity at each energy in bins of 0.005 meV, on up to eight randomly shifted k-meshes.", "BoltzTraP2 interpolated the bands from 432 k-points that symmetry leaves distinct, and misses further points near the edges by about 1 meV. The crystal's lattice planes lie up to 16.4 Å apart, so each k-point near a band edge was put on a line of 16 across the zone, at right angles to those planes. As a check, the sums were repeated with lines of half as many, and with a Fourier series that is smoother from one line to the next, each time with other random shifts. That changes the given tables of Seebeck coefficients and conductivities by 5% or less, with a coefficient's size taken as at least 86 μV/K and at most 500. Any that it changes by over 5%, or doesn't give, is null, as is an axis's coefficient wherever its conductivity is. So is any mass or power factor that rests on one, or itself changes by over 10%, or whose best doping isn't settled.", "The highest power factor is sought among the dopings of 10¹⁷ to 10²¹ per cm³ that give the coefficient the carriers' own sign, and leave the Fermi level within 0.5 eV of the gap. At 900 K it is still rising at one of those limits.", "The remaining notes are on the crystal's structure and ground state.", "The crystal lies 14 meV per atom above another structure of this formula, one from the Materials Project in space group C2/m."]}, "run_times": {"this_property": ["r²SCAN single point (44 atoms, 18 k-points): 23 s on 4 vCPUs (AMD EPYC).", "r²SCAN single point (44 atoms, 72 k-points): 15 s on 16 vCPUs (AMD EPYC).", "r²SCAN single point with band energies (44 atoms, 18 k-points, bands at 48 k-points): 21 s on 16 vCPUs (AMD EPYC).", "r²SCAN single point with band energies (44 atoms, 18 k-points, bands at 4 k-points): 22 s on 4 vCPUs (AMD EPYC).", "r²SCAN+SOC single point with band energies, 3 runs (44 atoms, 18 k-points): from 58 s (bands at 22 k-points) to 2.6 min (bands at 60 k-points) on 16 vCPUs, summing to 5.2 min.", "r²SCAN+SOC single point with band energies, 2 runs (44 atoms, 18 k-points): 5.0 min (bands at 132 k-points) and 8.2 min (bands at 133 k-points) on 16 vCPUs (Intel Xeon).", "BoltzTraP2, band interpolation and Boltzmann transport, 3 runs (44 atoms, 21 bands): from 10 s (228 irreducible k-points) to 18 s (432 irreducible k-points) on 4 vCPUs (AMD EPYC), summing to 45 s.", "Together these used 5.2 vCPU-hours."]}}